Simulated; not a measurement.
{"formula": "KRuF6", "space_group": "R-3m", "property": "infrared spectrum", "method": {"name": "r²SCAN, from the harmonic vibrations at Γ and the Born charges, with those charges from Berry phases, and with the electronic permittivity in HSE06", "program": "dft", "known_error": "In our tests of r²SCAN on 200 measured infrared and Raman lines of 41 crystals, half of the frequencies were within 1.6% and nine in ten within 7%, soft ones worst, but no intensity was compared with a measurement; none of those tests was on a magnet."}, "notes": ["In our tests HSE06's electronic permittivity was 5% below the measured one in MnO, and 7 to 25% below PBEsol+U's in four oxides.", "By symmetry, the optical modes are 2A1g + 3Eg, seen in Raman spectra alone; 3A2u + 4Eu, seen in infrared spectra alone; and A1u + A2g, seen in neither.", "Only a few kinds of bond are examined in naming a mode's motion, so it may also stretch others.", "The lines are at their harmonic, transverse frequencies, and a negative one is imaginary. Stability away from Γ wasn't calculated. Intensities are areas, averaged over directions and for a mole of the formula as it's written. A relative one has the largest as 100, and is null where symmetry forbids the line. Brackets give the direction of the field that is absorbed. Only the main shares of the kinetic energy are given.", "The remaining notes are on the crystal's structure and ground state.", "r²SCAN can choose the wrong magnetic order, or give one to a crystal that really has none."], "caution": "Some of these results are doubtful; see the notes after them.", "structure": {"cell": {"a": 7.52, "c": 7.303}, "sites": [["K", "3a", 0, 0, 0], ["Ru", "3b", 0, 0, 0.5], ["F", "18h", 0.1155, 0.8845, 0.6515]], "relaxed_in": "r²SCAN", "starting_structure": "a calculated one from the Materials Project"}, "values": {"infrared_active_lines": 7, "strongest_line_cm-1": null, "as_calculated_for_the_unstable_structure": {"strongest_line_cm-1": 640, "its_intensity_km_per_mol": 981, "total_intensity_km_per_mol": 1806, "highest_polar_longitudinal_frequency_cm-1": 712, "lines": [{"frequency_cm-1": -42, "symmetry": "A2g", "relative_intensity": null, "raman_active": false, "kinetic_energy": "F 100%", "motion": "turns RuF₆ groups"}, {"frequency_cm-1": 82, "symmetry": "Eg", "relative_intensity": null, "raman_active": true, "kinetic_energy": "F 100%", "motion": "turns RuF₆ groups"}, {"frequency_cm-1": 95, "symmetry": "Eu (⊥ c)", "relative_intensity": 11, "raman_active": false, "kinetic_energy": "K 84%"}, {"frequency_cm-1": 111, "symmetry": "A2u (∥ c)", "relative_intensity": 8, "raman_active": false, "kinetic_energy": "K 84%"}, {"frequency_cm-1": 211, "symmetry": "Eu (⊥ c)", "relative_intensity": 0, "raman_active": false, "kinetic_energy": "F 100%", "motion": "bends RuF₆ groups"}, {"frequency_cm-1": 223, "symmetry": "A1u", "relative_intensity": null, "raman_active": false, "kinetic_energy": "F 100%", "motion": "bends RuF₆ groups"}, {"frequency_cm-1": 256, "symmetry": "A1g", "relative_intensity": null, "raman_active": true, "kinetic_energy": "F 100%", "motion": "bends RuF₆ groups"}, {"frequency_cm-1": 264, "symmetry": "Eg", "relative_intensity": null, "raman_active": true, "kinetic_energy": "F 100%", "motion": "bends RuF₆ groups"}, {"frequency_cm-1": 267, "symmetry": "Eu (⊥ c)", "relative_intensity": 6, "raman_active": false, "kinetic_energy": "F 75%, Ru 25%", "motion": "bends RuF₆ groups"}, {"frequency_cm-1": 289, "symmetry": "A2u (∥ c)", "relative_intensity": 3, "raman_active": false, "kinetic_energy": "F 75%, Ru 25%", "motion": "bends RuF₆ groups"}, {"frequency_cm-1": 582, "symmetry": "Eg", "relative_intensity": null, "raman_active": true, "kinetic_energy": "F 100%", "motion": "stretches Ru–F antisymmetrically"}, {"frequency_cm-1": 636, "symmetry": "A2u (∥ c)", "relative_intensity": 56, "raman_active": false, "kinetic_energy": "F 69%, Ru 31%", "motion": "stretches Ru–F antisymmetrically"}, {"frequency_cm-1": 640, "symmetry": "Eu (⊥ c)", "relative_intensity": 100, "raman_active": false, "kinetic_energy": "F 71%, Ru 29%", "motion": "stretches Ru–F antisymmetrically"}, {"frequency_cm-1": 656, "symmetry": "A1g", "relative_intensity": null, "raman_active": true, "kinetic_energy": "F 100%", "motion": "stretches Ru–F symmetrically"}]}}, "ground_state": {"method": "r²SCAN", "program": "dft", "energy_above_hull_meV_per_atom": 0, "magnetic_order": "antiferromagnetic"}, "notes_on_the_results": {"notes": ["No line or strength counts as a value, since the structure is unstable.", "The Born charges, as means over directions and each element's atoms, are 1.33 for K, 4.20 for Ru and −0.92 for F. A line's dipole needn't follow from the mean Born charges, since their principal values run from −1.83 to −0.46 for F.", "An imaginary frequency means that in r²SCAN the crystal would distort along that vibration. Moving the atoms along the vibration at 42i cm⁻¹ would lower the space group to R-3.", "The remaining notes are on the crystal's structure and ground state.", "Without a U, the gap in r²SCAN of a compound with moments on an open d shell can be several times too narrow.", "The ground state leaves out spin–orbit coupling, which is strong on Ru, and can change or remove the moments, and with them the order and any gap."]}, "run_times": {"this_property": ["r²SCAN finite-difference Γ-point phonons with their ground state (16 atoms, 4×4×4 k-mesh, spin-polarised): 72 s on 16 vCPUs (AMD EPYC).", "r²SCAN single point with Berry-phase polarisation (16 atoms, 5×5×5 k-mesh, spin-polarised): 15 s on 4 vCPUs (AMD EPYC).", "r²SCAN single point with Berry-phase polarisation, 6 runs (16 atoms, 5×5×5 k-mesh, spin-polarised): 14 to 23 s each on 16 vCPUs (AMD EPYC), summing to 1.7 min.", "HSE06 single point (16 atoms, 3×3×3 k-mesh, spin-polarised): 18 s on 16 vCPUs (AMD EPYC).", "HSE06 DFPT permittivity and Born charges with their ground state (16 atoms, 3×3×3 k-mesh, further k-points of its own for the field's response, spin-polarised): 1.7 min on 32 vCPUs (AMD EPYC).", "Together these used 1.8 vCPU-hours."]}}